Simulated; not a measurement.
{"formula": "Li2FeP2O7", "space_group": "P2_1", "property": "band gap", "method": {"name": "HSE06, without phonons or spin–orbit coupling", "program": "dft", "known_error": "In our tests on 44 magnetic insulators of 3d metals, HSE06 missed the measured gap, mostly an edge of absorption, by 0.7 eV on average, and was usually too wide."}, "notes": ["Excitations within a partly filled d shell can absorb light far below this gap.", "The remaining notes are on the crystal's structure and ground state.", "r²SCAN+U can choose the wrong magnetic order, or give one to a crystal that really has none."], "caution": "The crystal's structure or ground state is in some doubt; see the notes after the results.", "structure": {"cell": {"a": 5.045, "b": 8.256, "c": 7.08, "beta": 109.83}, "sites": [["Li", "2a", 0.1694, 0, 0.1485], ["Li", "2a", 0.289, 0.6795, 0.6023], ["Fe", "2a", 0.2046, 0.3555, 0.2233], ["P", "2a", 0.2021, 0.0569, 0.5808], ["P", "2a", 0.3956, 0.6662, 0.0232], ["O", "2a", 0.0776, 0.53, 0.3865], ["O", "2a", 0.1405, 0.1503, 0.3844], ["O", "2a", 0.2122, 0.8155, 0.9959], ["O", "2a", 0.2301, 0.5101, 0.0048], ["O", "2a", 0.3669, 0.9031, 0.584], ["O", "2a", 0.3878, 0.1792, 0.7501], ["O", "2a", 0.4335, 0.1635, 0.1188]], "relaxed_in": "r²SCAN+U (U = 2.5 eV on Fe)", "starting_structure": "a calculated one from the Materials Project"}, "values": {"band_gap_eV": 4.18, "gap_type": "direct", "valence_top_at": "Γ", "conduction_bottom_at": "Γ", "least_direct_gap_eV": 4.18, "sizes_of_the_largest_moments_within_atomic_spheres_μB": {"Fe": 3.46}}, "ground_state": {"method": "r²SCAN+U", "program": "dft", "energy_above_hull_meV_per_atom": 13, "band_gap_eV": 3.44, "magnetic_order": "antiferromagnetic"}, "notes_on_the_results": {"notes": ["The remaining notes are on the crystal's structure and ground state.", "Another structure of this formula, one from the Materials Project in space group P2_1/c, lies 13 meV per atom below the crystal."]}, "run_times": {"this_property": ["HSE06 single point with band energies (24 atoms, 24 k-points, bands at 4 k-points, spin-polarised): 2.5 min on 16 vCPUs (Intel Xeon)."]}}